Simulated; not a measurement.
{"formula": "La2Hf2O7", "space_group": "Fd-3m", "property": "point defect", "of": {"defect": "F on O's site", "site": ["O", "48f", 0.42, 0.125, 0.125]}, "method": {"name": "HSE06 supercell at one k-point, with the atoms held where r²SCAN left them after a search in PBEsol, and corrected for its size", "program": "VASP 6.6.1, with our DFT code for the band gap and the permittivities, and pydefect 0.10.1 for the correction", "known_error": "Twenty donors' levels were 0.13 eV from measured ones on average, but the eight deeper than 0.1 eV were 0.3 off and the worst 1.2."}, "notes": ["Only the nearest neighbours are listed, so longer bonds may be left out.", "The remaining notes are on the crystal's structure and ground state.", "The gap in r²SCAN is typically 20 to 30% too narrow, by our tests."], "caution": "Some of these results are doubtful; see the notes after them.", "structure": {"origin_choice": 2, "cell": {"a": 10.773}, "sites": [["La", "16c", 0, 0, 0], ["Hf", "16d", 0.5, 0.5, 0.5], ["O", "8a", 0.125, 0.125, 0.125], ["O", "48f", 0.42, 0.125, 0.125]], "relaxed_in": "r²SCAN", "starting_structure": "a calculated one from the Materials Project"}, "values": {"host_band_gap_eV": 5.98, "stable_charges": null, "transition_levels": [{"charges": "+1/-1", "above_valence_band_eV": null, "below_conduction_band_eV": null}]}, "ground_state": {"method": "r²SCAN", "program": "our DFT code", "energy_above_hull_meV_per_atom": 0, "magnetic_order": "none"}, "notes_on_the_results": {"notes": ["Charges from +1 to −1 were calculated, in a supercell of 88 atoms whose images lie 10.8 Å apart. There, at one mean-value k-point, away from Γ, VASP relaxed nine defect structures with PBEsol, and then, with r²SCAN, the best at each charge that the defect held. A relaxation stops, often at its first step in the second functional, once it is predicted to gain under 4 meV more in the first or 8 meV in the second, and that gain is counted. One that runs out of steps may have up to 50 meV left. The size correction (after Kumagai and Oba) uses a static permittivity of 27. Of two sites it is on the one that is lowest at a charge of +1, by 0.71 eV in PBEsol. Its other charges were started only there, and on another site its levels may differ.", "VASP then ran HSE06 on two of the defect's structures and on the perfect cell, with the atoms held. Those are the states that were stable in r²SCAN or might become so, and the hybrid hasn't tested any other charge. The valence-band top is the perfect cell's highest level, moved by r²SCAN's step from its k-point to the true top, and the gap of 6.0 eV is HSE06's by our DFT code. These values leave out spin–orbit coupling, which narrows the ground state's gap by 0.06 eV.", "The study in r²SCAN has these doubts. At a charge of −1, but for the move of the conduction-band bottom to HSE06's, electrons are bound hardly more deeply than in the perfect crystal, if at all, and may lie on the host. So that charge isn't counted. Whether a charge more negative than 0 is stable isn't known, since that turns on an energy that this method can't give. The hybrid ran only on its structures, so a level beside a charge of −1 isn't settled here either.", "As the Fermi level rises through the gap, the defect's charge seems to go from +1 to −1. (+1/−1) isn't settled: at a charge of 0, the search for a trapped electron found only one that has at most a quarter of its orbital on any one atom, and whose depth this method can't give. Such a carrier can still be a small polaron that one atom shares with its neighbours. By r²SCAN or r²SCAN+rVV10, with the self-interaction taken out, most that we examined had over two thirds of their orbital on seven atoms. Whatever that state's energy, the charges +1 and −1 cross 4.93 eV above the valence-band top and 1.06 eV below the conduction-band bottom, so the donor level is at least that deep. The charge of −1 may not be stable at all, since the state at a charge of 0 may lie lower.", "Counting from the valence-band top, the study from r²SCAN's energies, in the same gap, has (+1/−1) unsettled at 4.89 eV. Not all of that study's levels are settled.", "At a charge of +1, it has 2 Hf at 2.20 Å and 2 La at 2.87 Å, where O had 2 Hf at 2.09 Å and 2 La at 2.64 Å. At a charge of −1, it has 2 Hf at 2.21 to 2.28 Å and 2 La at 2.84 Å, where O had 2 Hf at 2.09 Å and 2 La at 2.64 Å.", "Much of the conduction-band bottom lies on La, whose 4f levels r²SCAN misplaces, so the defect's levels are less sure than usual.", "HSE06 often makes so wide a gap too narrow, by a few tenths of an eV or, in the widest, by over 2 eV, so levels may lie further from one edge or both than is given, and one just inside the true gap may be missed.", "The remaining notes are on the crystal's structure and ground state.", "Learned potentials relaxed some other structures of this formula and put them higher, and DFT didn't calculate them, so one may still be lower."]}, "run_times": {"this_property": ["Our DFT code, HSE06 single point with band energies (22 atoms, 16 k-points, bands at 1 k-point): 55 s on 16 vCPUs (AMD EPYC).", "Our DFT code, r²SCAN single point with band energies (22 atoms, 4×4×4 k-mesh, bands at 4 k-points): 9 s on 4 vCPUs (AMD EPYC).", "Our DFT code, r²SCAN DFPT Γ-point phonons, permittivity and Born charges with their ground state (22 atoms, 3×3×3 k-mesh, further k-points of its own for the field's response): 45 s on 16 vCPUs (AMD EPYC).", "pydefect, finite-size charge corrections, 13 runs: 2 to 4 s each on 4 vCPUs, summing to 33 s.", "Its runs, timed or not, include those on the perfect crystal, and the semilocal search for the defect's structures."]}}